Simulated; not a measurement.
{"material": "Zn(0001) on BN(0001) (layered boron nitride structure)", "family": "metal films on covalent crystals", "design": {"metal": "Zn(0001)", "substrate": "hBN(0001)"}, "interface": "Zn(0001) on BN(0001) (layered boron nitride structure)", "metal_structure": "hcp", "model": "A clean film on a clean face, at 0 K. It is strained to a common cell with at least six of its atoms to a layer, and never to a smaller one or a multiple of that, even where the two lattices match, so it usually meets the face at many different sites. The work of adhesion is the work to part them, or twice the metal's surface energy if that is less. The contact angle follows from it by the Young–Dupré equation.", "method": "r²SCAN+rVV10 with PAW at 450 eV, in the DFT code. The learned potential PET-MAD searched for the face's reconstruction and the film's placing, and DFT relaxed the lowest that it found, with the ceramic's lower half held and the film's outer layers rigid. There is no dipole correction. Each material's crystal and surface energy, and an insulator's band edges, were calculated once beforehand, and aren't among this design's timed runs.", "check_against_measurements": {"summary": "This method failed its check. The work of adhesion was compared with published wetting, mostly read at second hand. Nearly all is of liquid drops, whose works were divided by 0.78, the median ratio of the liquids' measured tensions to the calculated surface energies. On 27 pairs, changes were 0.65 J/m² off, where 0.45 was allowed and predicting none gives 0.61, and the values were 0.7 J/m² too high on average, perhaps because the measured faces were oxidised. Changes of metal on one crystal were 0.44 off, against 0.70, and changes of crystal 0.92, against 0.36. The angle was not scored, and the height and the barrier are unchecked. Only six of the listed crystals were compared, and no film of Sb, Bi or a compound.", "properties": {}}, "caution": "Some of these results are doubtful; see the notes after them.", "work_of_adhesion_J_per_m2": 0.41, "work_to_part_J_per_m2": 0.41, "work_to_part_before_sides_relax_J_per_m2": 0.41, "work_to_part_by_PET_MAD_J_per_m2": 0.07, "given_back_as_sides_relax_J_per_m2": {"film": 0.0, "ceramic": 0.0}, "contact_angle_degrees": 107, "metal_surface_energy_J_per_m2": 0.58, "ceramic_surface_energy_mean_of_both_faces_J_per_m2": 0.2, "first_layer_above_highest_ceramic_atom_angstrom": 3.52, "first_layer_to_nearest_ceramic_atom": {"Zn–B": {"least_angstrom": 3.55, "mean_angstrom": 3.66, "film_atoms": 7, "film_atoms_near_the_least": 7, "near_means_within_angstrom": 0.35}, "Zn–N": {"least_angstrom": 3.49, "mean_angstrom": 3.64, "film_atoms": 7, "film_atoms_near_the_least": 7, "near_means_within_angstrom": 0.35}}, "in_the_top_angstrom_of_a_cell_of_the_bare_face": "1 N and 1 B", "area_angstrom2": 37.9, "film_principal_strains": [-0.0447, -0.0447], "angle_as_laid_between_film_shortest_in_plane_bond_and_face_shortest_repeat_degrees": 21.8, "k_mesh": [5, 5, 1], "electron_barrier_with_HSE06_edges_eV": 2.88, "ceramic_HSE06_gap_on_its_mesh_eV": 5.73, "barrier_range_over_the_middle_atoms_eV": 0.06, "barrier_definition": "The bulk's HSE06 conduction edge, lined up on the electrostatic potential at the slab's middle atoms, less the slab's r²SCAN+rVV10 Fermi level. The range is the span of those atoms' line-ups. That span is between single sites of a thin, relaxed slab, and isn't the mean's error. In 173 test designs the innermost atoms alone moved the mean by at most about 0.25 eV.", "bulk_HSE06_and_r2SCAN_edges_seconds_on_16_CPUs": 17, "structure_relaxed_by_PET_MAD": {"cell_angstrom": [[-5.001, -4.331, 0.0], [1.25, -6.497, 0.0], [0.0, 0.0, 32.503]], "elements": ["B", "B", "B", "B", "B", "B", "B", "N", "N", "N", "N", "N", "N", "N", "B", "B", "B", "B", "B", "B", "B", "N", "N", "N", "N", "N", "N", "N", "B", "B", "B", "B", "B", "B", "B", "N", "N", "N", "N", "N", "N", "N", "B", "B", "B", "B", "B", "B", "B", "N", "N", "N", "N", "N", "N", "N", "Zn", "Zn", "Zn", "Zn", "Zn", "Zn", "Zn", "Zn", "Zn", "Zn", "Zn", "Zn", "Zn", "Zn", "Zn", "Zn", "Zn", "Zn", "Zn", "Zn", "Zn", "Zn", "Zn", "Zn", "Zn", "Zn", "Zn", "Zn"], "positions_angstrom": [[-1.24, -7.936, 5.502], [-2.49, -5.77, 5.502], [0.01, -5.77, 5.502], [-1.24, -3.605, 5.502], [-3.741, -7.936, 5.502], [0.01, -1.439, 5.502], [-3.741, -3.605, 5.502], [-2.49, -7.214, 5.5], [-3.74, -5.048, 5.5], [-1.24, -5.048, 5.5], [-2.49, -2.883, 5.5], [0.01, -2.883, 5.5], [0.01, -7.214, 5.5], [-3.74, -9.38, 5.5], [-2.5, -7.218, 8.813], [-3.751, -5.053, 8.813], [-1.25, -5.053, 8.813], [-2.5, -2.887, 8.813], [0.0, -2.887, 8.813], [0.0, -7.218, 8.813], [-3.751, -9.384, 8.813], [-1.25, -7.94, 8.813], [-2.5, -5.775, 8.813], [0.0, -5.775, 8.813], [-1.25, -3.609, 8.813], [-3.751, -7.94, 8.813], [0.0, -1.444, 8.813], [-3.751, -3.609, 8.813], [-1.258, -7.932, 12.34], [-2.508, -5.767, 12.339], [-0.008, -5.767, 12.34], [-1.258, -3.601, 12.341], [-3.759, -7.932, 12.339], [-0.008, -1.436, 12.34], [-3.759, -3.601, 12.34], [-2.509, -7.21, 12.338], [-3.759, -5.045, 12.339], [-1.258, -5.045, 12.34], [-2.509, -2.879, 12.341], [-0.008, -2.879, 12.34], [-0.008, -7.21, 12.339], [-3.759, -9.376, 12.339], [-2.507, -7.194, 15.843], [-3.757, -5.028, 15.844], [-1.256, -5.028, 15.848], [-2.507, -2.863, 15.847], [-0.006, -2.862, 15.849], [-0.006, -7.194, 15.844], [-3.757, -9.359, 15.843], [-1.256, -7.916, 15.84], [-2.506, -5.75, 15.841], [-0.006, -5.75, 15.84], [-1.256, -3.584, 15.856], [-3.757, -7.915, 15.84], [-0.006, -1.419, 15.841], [-3.757, -3.585, 15.839], [-5.036, -14.341, 19.223], [-4.677, -11.867, 19.367], [-4.326, -9.393, 19.344], [-2.716, -13.417, 19.305], [-2.359, -10.931, 19.338], [-6.996, -12.79, 19.307], [-5.401, -16.811, 19.318], [-4.512, -15.673, 22.014], [-4.153, -13.201, 22.011], [-3.796, -10.724, 22.024], [-3.44, -8.249, 21.935], [-1.83, -12.27, 21.943], [-6.474, -14.127, 22.033], [-6.118, -11.654, 21.951], [-5.049, -14.323, 24.632], [-4.692, -11.848, 24.632], [-4.335, -9.373, 24.632], [-2.728, -13.395, 24.632], [-2.37, -10.92, 24.632], [-7.014, -12.776, 24.632], [-5.407, -16.798, 24.632], [-4.514, -15.664, 27.003], [-4.156, -13.189, 27.003], [-3.799, -10.714, 27.003], [-3.442, -8.239, 27.003], [-1.834, -12.261, 27.003], [-6.478, -14.117, 27.003], [-6.121, -11.642, 27.003]]}, "structure_relaxed_by_DFT": {"cell_angstrom": [[-5.001, -4.331, 0.0], [1.25, -6.497, 0.0], [0.0, 0.0, 32.503]], "elements": ["B", "B", "B", "B", "B", "B", "B", "N", "N", "N", "N", "N", "N", "N", "B", "B", "B", "B", "B", "B", "B", "N", "N", "N", "N", "N", "N", "N", "B", "B", "B", "B", "B", "B", "B", "N", "N", "N", "N", "N", "N", "N", "B", "B", "B", "B", "B", "B", "B", "N", "N", "N", "N", "N", "N", "N", "Zn", "Zn", "Zn", "Zn", "Zn", "Zn", "Zn", "Zn", "Zn", "Zn", "Zn", "Zn", "Zn", "Zn", "Zn", "Zn", "Zn", "Zn", "Zn", "Zn", "Zn", "Zn", "Zn", "Zn", "Zn", "Zn", "Zn", "Zn"], "positions_angstrom": [[-1.24, -7.936, 5.502], [-2.49, -5.77, 5.502], [0.01, -5.77, 5.502], [-1.24, -3.605, 5.502], [-3.741, -7.936, 5.502], [0.01, -1.439, 5.502], [-3.741, -3.605, 5.502], [-2.49, -7.214, 5.5], [-3.74, -5.048, 5.5], [-1.24, -5.048, 5.5], [-2.49, -2.883, 5.5], [0.01, -2.883, 5.5], [0.01, -7.214, 5.5], [-3.74, -9.38, 5.5], [-2.5, -7.218, 8.813], [-3.751, -5.053, 8.813], [-1.25, -5.053, 8.813], [-2.5, -2.887, 8.813], [0.0, -2.887, 8.813], [0.0, -7.218, 8.813], [-3.751, -9.384, 8.813], [-1.25, -7.94, 8.813], [-2.5, -5.775, 8.813], [0.0, -5.775, 8.813], [-1.25, -3.609, 8.813], [-3.751, -7.94, 8.813], [0.0, -1.444, 8.813], [-3.751, -3.609, 8.813], [-1.251, -7.929, 12.138], [-2.501, -5.763, 12.138], [-0.001, -5.763, 12.138], [-1.251, -3.598, 12.138], [-3.752, -7.929, 12.138], [-0.001, -1.432, 12.138], [-3.752, -3.598, 12.138], [-2.501, -7.207, 12.139], [-3.752, -5.041, 12.139], [-1.251, -5.041, 12.139], [-2.501, -2.876, 12.139], [-0.001, -2.876, 12.139], [-0.001, -7.207, 12.139], [-3.752, -9.372, 12.139], [-2.504, -7.203, 15.462], [-3.754, -5.038, 15.462], [-1.254, -5.038, 15.466], [-2.504, -2.872, 15.466], [-0.004, -2.872, 15.465], [-0.004, -7.203, 15.461], [-3.754, -9.369, 15.462], [-1.254, -7.925, 15.46], [-2.504, -5.76, 15.462], [-0.003, -5.759, 15.46], [-1.254, -3.594, 15.47], [-3.755, -7.925, 15.46], [-0.004, -1.428, 15.459], [-3.754, -3.594, 15.462], [-5.046, -14.329, 18.954], [-4.689, -11.854, 18.982], [-4.334, -9.38, 19.013], [-2.725, -13.402, 19.006], [-2.368, -10.922, 19.005], [-7.009, -12.78, 19.0], [-5.407, -16.802, 18.999], [-4.508, -15.671, 21.493], [-4.15, -13.198, 21.507], [-3.793, -10.722, 21.505], [-3.435, -8.248, 21.508], [-1.828, -12.268, 21.508], [-6.47, -14.125, 21.518], [-6.115, -11.651, 21.534], [-5.044, -14.33, 23.934], [-4.687, -11.855, 23.934], [-4.329, -9.38, 23.934], [-2.722, -13.402, 23.934], [-2.365, -10.927, 23.934], [-7.008, -12.783, 23.934], [-5.401, -16.805, 23.934], [-4.508, -15.67, 26.304], [-4.151, -13.195, 26.304], [-3.794, -10.72, 26.304], [-3.436, -8.246, 26.304], [-1.829, -12.267, 26.304], [-6.473, -14.123, 26.304], [-6.116, -11.648, 26.304]]}, "notes_on_the_results": {"known_limit": "The work to part is the strained film's, while the metal's surface energy is the unstrained one. The contact angle, the cap on the work of adhesion and any interface energy therefore mix the two, and may be biased where the strain changes the film's area by over 5%, as it does in this cell. The size of that bias wasn't calculated. "}, "run_times": ["search of a film's placings with PET-MAD (84 atoms): 76 s on 16 vCPUs (AMD EPYC).", "r²SCAN+rVV10 relaxation of a slab, 5 runs (28 to 84 atoms): 39 to 1,082 s each on 16 vCPUs (Intel Xeon).", "r²SCAN+rVV10 levels of a slab (84 atoms): 142 s on 16 vCPUs (Intel Xeon)."]}